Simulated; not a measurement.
{"material": "amorphous SiO₂/largely crystalline HfO₂ with an oxide layer of 75% Ga and 25% Te", "family": "dipole layers between amorphous silica and largely crystalline hafnia", "design": {"dopant": "Te", "codopant": "Ga", "share": 75}, "added_cations_1e14_per_cm2": {"Ga": 5.44, "Te": 1.81}, "method": "Learned potentials made this structure. NEP89 quenched the two films, and PET-MAD relaxed them, and then, with every mass set to 25 u, melted the middle of the stack at 5000 K, held it at 3200 K for 4.5 ps, cooled it to 1400 K in 9 ps and then to 100 K, and relaxed it. r²SCAN at 500 eV (PAW, Γ point, dipole correction) then relaxed it for up to 12 steps, towards 0.12 eV/Å. Atoms tagged 0 stayed where the potentials put them, and those tagged 2 moved as one body. The undoped stacks' and crystalline oxides' values were calculated beforehand in the DFT code, with the same PAW files. A threshold shift is the vacuum step of a blank, which is the same stack with a layer of HfO₂, less this stack's.", "check_against_measurements": "This method missed its check: for six elements, differences between mean shifts were 0.32 V off, where 0.25 was allowed and predicting no change gives 0.44. That supports a large change's direction, and not its size. The other quantities are unchecked. No measured shift was compared for Ga. No measured shift was compared for Te.", "limits": "There is no silicon channel, gate metal or fixed charge, and the layer was put at the interface by hand. The potentials have no explicit long-range electrostatics. PET-MAD's energies favour large dipoles more than r²SCAN's do, so it probably exaggerates differences between layers. The slab's free faces can set its gap. The melt's height is fixed by an assumed volume for each oxide, which the added thickness mostly repeats.", "note": "This is one small glass. Its step scatters from glass to glass by 0.6 to 1.2 V, depending on the layer, so only the mean of many is a prediction. A state's shares are as the DFT code divides it among the atoms, and another division would give other shares.", "zero_of_the_shifts": "The blank only adds HfO₂ to HfO₂, which should shift nothing, yet its vacuum step lies 0.26 ± 0.05 V from that of the stack with no layer, for an unknown cause. So the zero of these shifts is unsure by about that much, and those from the blank were mostly more negative than the measured ones. This layer's mean shift is negative from the blank and positive from the stack with no layer, so the calculation doesn't show which way it moves a threshold.", "threshold_shift_of_all_cells_V": {"mean": -0.071, "standard_error": 0.067, "cells": 128, "mean_from_the_stack_with_no_layer": 0.193}, "r2SCAN": {"vacuum_step_hafnia_less_silica_eV": -2.316, "slab_gap_eV": 3.624, "highest_filled_state_shares": {"O": 0.81, "Si": 0.01, "Hf": 0.03, "Ga": 0.01, "Te": 0.14}, "lowest_empty_state_shares": {"O": 0.42, "Si": 0.0, "Hf": 0.55, "Ga": 0.01, "Te": 0.01}, "threshold_shift_V": 0.372, "largest_force_left_eV_per_angstrom": 0.044, "dopants": {"Ga": {"effective_coordination_number": 3.84, "oxygen_bond_angstrom": 1.855, "share_of_its_oxygens_on_Si": 0.38, "share_of_its_oxygens_on_Hf": 0.57}, "Te": {"effective_coordination_number": 2.97, "oxygen_bond_angstrom": 1.894, "share_of_its_oxygens_on_Si": 0.33, "share_of_its_oxygens_on_Hf": 0.5}}, "Si_O_Si_bridges": 41, "oxygens_on_one_Si": 14, "O_O_bonds": 0}, "structure_from_the_learned_potentials": {"cell_angstrom": [10.5, 10.5, 29.0], "elements": "O O O O O Si Si O Si Si Si Si O O O O O O Si O O O Si O Si Si O Si Si O O O O O O Si O O O O Si O O O O Si Si Si O O O Si Si Si O O O O O O O Si O O O Si O O Si Si O O Hf Hf O Hf Hf O Hf O O O O O Hf O O O O Hf O O Hf Hf Hf Hf Hf O Hf O O Hf Hf O O O O O O O O Hf O O Hf O Hf O O O O O Hf O O Hf O O O O O Hf O O O O Hf O Hf O O O Hf O O O Ga Te O O Ga O O O O O O Ga Ga O Te Ga O O Ga", "tags": "111000101010110100111100010011000101110011101011010100111101110001110000212121122211121111122121111122212111222222222221211111122122211121121222111111111111111111111", "positions_angstrom": [[8.392, 0.233, 10.36], [1.566, 7.087, 10.411], [10.361, 8.087, 12.155], [3.056, 2.138, 5.3], [9.836, 2.84, 7.593], [6.588, 8.017, 8.55], [6.74, 8.417, 13.18], [6.633, 6.939, 7.345], [2.983, 9.984, 10.113], [5.746, 5.693, 6.857], [6.766, 3.374, 12.648], [9.728, 3.36, 6.038], [9.999, 8.66, 9.621], [1.068, 9.606, 18.578], [7.892, 8.933, 8.395], [1.524, 9.654, 10.722], [4.562, 0.267, 6.467], [6.863, 2.815, 7.533], [6.269, 6.054, 11.214], [0.49, 1.837, 14.915], [7.597, 3.418, 14.044], [6.508, 7.048, 9.903], [1.737, 2.535, 6.134], [1.404, 1.349, 7.21], [3.181, 6.99, 6.713], [2.047, 6.175, 9.196], [0.522, 5.616, 8.542], [4.098, 9.515, 7.334], [0.588, 8.342, 10.758], [3.757, 0.044, 13.847], [2.936, 9.624, 8.486], [5.341, 8.984, 8.223], [10.031, 4.957, 6.164], [1.305, 1.573, 12.188], [1.696, 6.51, 6.312], [1.928, 1.998, 10.771], [3.988, 9.399, 11.288], [2.65, 8.122, 13.249], [3.284, 7.019, 8.348], [5.412, 4.876, 8.219], [2.389, 9.658, 17.565], [0.708, 1.93, 9.647], [4.702, 5.513, 11.184], [1.871, 3.975, 6.902], [7.091, 1.944, 11.921], [6.883, 3.196, 5.938], [3.936, 4.218, 10.517], [4.552, 3.227, 14.643], [3.531, 8.483, 6.211], [3.123, 1.087, 10.17], [0.426, 2.668, 5.178], [3.824, 9.182, 12.937], [5.512, 3.273, 8.333], [0.095, 1.511, 8.165], [6.833, 7.0, 12.401], [7.085, 9.766, 12.334], [2.87, 4.834, 9.463], [2.814, 3.324, 11.322], [6.562, 4.777, 5.809], [5.349, 2.081, 15.493], [9.292, 0.753, 12.762], [8.961, 9.803, 9.173], [9.449, 0.382, 8.068], [4.343, 6.039, 6.133], [8.344, 2.953, 5.33], [7.929, 0.558, 11.86], [5.072, 3.173, 9.906], [5.164, 8.474, 13.524], [0.892, 5.282, 7.004], [4.426, 1.811, 6.091], [4.299, 2.592, 7.514], [5.72, 2.302, 5.243], [7.329, 1.782, 23.392], [9.36, 0.364, 18.313], [2.076, 0.638, 23.811], [0.599, 2.643, 19.753], [3.828, 1.788, 23.392], [0.549, 9.613, 14.6], [0.137, 8.005, 19.657], [2.073, 5.892, 23.82], [0.325, 3.042, 21.813], [9.076, 8.331, 23.761], [3.667, 6.239, 17.762], [8.928, 6.872, 19.724], [1.889, 5.353, 18.39], [5.58, 0.638, 23.815], [9.342, 1.751, 19.841], [3.738, 9.249, 18.405], [5.548, 7.198, 16.094], [7.276, 2.78, 19.699], [9.342, 9.531, 20.019], [0.323, 5.567, 22.005], [3.823, 7.042, 23.389], [3.807, 2.839, 19.754], [9.076, 9.699, 22.283], [7.287, 8.185, 16.464], [8.968, 5.265, 18.299], [0.243, 6.941, 14.968], [7.828, 3.156, 16.023], [9.34, 4.406, 16.175], [9.073, 5.89, 23.822], [0.325, 1.784, 23.392], [5.577, 9.703, 22.286], [7.44, 3.796, 17.919], [5.575, 5.894, 23.819], [2.085, 7.096, 19.772], [2.24, 1.599, 20.075], [0.277, 6.744, 17.914], [7.328, 0.316, 21.994], [5.575, 3.08, 23.766], [9.076, 3.076, 23.775], [2.075, 9.705, 22.283], [2.072, 8.333, 23.755], [0.325, 8.293, 21.802], [7.326, 7.039, 23.392], [0.325, 0.32, 21.997], [9.075, 4.449, 22.3], [7.335, 3.039, 21.813], [5.572, 8.334, 23.761], [5.745, 9.968, 16.473], [3.826, 8.294, 21.803], [5.183, 1.595, 19.171], [1.835, 2.477, 16.575], [1.636, 4.634, 16.338], [2.882, 0.557, 16.74], [5.738, 10.313, 18.494], [7.669, 8.456, 14.496], [7.33, 8.288, 21.805], [3.825, 5.566, 22.006], [2.963, 2.79, 14.683], [3.829, 0.32, 21.999], [5.576, 4.454, 22.297], [2.077, 3.079, 23.767], [8.648, 1.492, 16.526], [8.688, 4.271, 20.132], [0.516, 1.635, 17.818], [0.324, 7.041, 23.389], [9.323, 9.162, 16.915], [4.088, 7.725, 19.778], [9.074, 0.633, 23.813], [7.439, 0.876, 18.691], [7.328, 5.566, 22.005], [2.073, 4.452, 22.296], [3.827, 3.042, 21.81], [5.173, 3.393, 13.147], [0.684, 4.416, 13.546], [7.251, 7.67, 19.961], [3.953, 6.341, 15.863], [7.05, 8.722, 18.435], [2.163, 4.325, 20.182], [1.422, 2.806, 13.459], [7.02, 4.61, 11.589], [8.052, 6.545, 17.071], [5.582, 3.902, 20.214], [5.402, 9.362, 20.258], [5.699, 6.699, 19.907], [2.959, 3.37, 17.972], [4.526, 0.371, 15.448], [0.899, 8.063, 13.612], [4.791, 4.615, 15.51], [9.678, 0.396, 14.627], [0.242, 8.043, 16.455], [2.058, 8.485, 16.503], [0.215, 4.22, 18.528], [0.245, 5.075, 15.145]]}, "structure_after_r2SCAN": {"cell_angstrom": [10.5, 10.5, 29.0], "elements": "O O O O O Si Si O Si Si Si Si O O O O O O Si O O O Si O Si Si O Si Si O O O O O O Si O O O O Si O O O O Si Si Si O O O Si Si Si O O O O O O O Si O O O Si O O Si Si O O Hf Hf O Hf Hf O Hf O O O O O Hf O O O O Hf O O Hf Hf Hf Hf Hf O Hf O O Hf Hf O O O O O O O O Hf O O Hf O Hf O O O O O Hf O O Hf O O O O O Hf O O O O Hf O Hf O O O Hf O O O Ga Te O O Ga O O O O O O Ga Ga O Te Ga O O Ga", "tags": "111000101010110100111100010011000101110011101011010100111101110001110000212121122211121111122121111122212111222222222221211111122122211121121222111111111111111111111", "positions_angstrom": [[8.431, 0.16, 10.344], [1.589, 7.085, 10.409], [10.29, 8.108, 12.048], [3.056, 2.138, 5.3], [9.836, 2.84, 7.593], [6.588, 8.017, 8.55], [6.658, 8.46, 13.114], [6.633, 6.939, 7.345], [2.963, 9.998, 10.094], [5.746, 5.693, 6.857], [6.728, 3.367, 12.523], [9.728, 3.36, 6.038], [10.068, 8.627, 9.484], [0.99, 9.706, 18.468], [7.892, 8.933, 8.395], [1.502, 9.666, 10.7], [4.562, 0.267, 6.467], [6.863, 2.815, 7.533], [6.246, 6.067, 11.186], [0.366, 1.908, 14.82], [7.548, 3.385, 13.921], [6.495, 7.065, 9.897], [1.737, 2.535, 6.134], [1.404, 1.349, 7.21], [3.181, 6.99, 6.713], [2.05, 6.17, 9.187], [0.522, 5.616, 8.542], [4.098, 9.515, 7.334], [0.589, 8.336, 10.687], [3.725, 0.13, 13.732], [2.936, 9.624, 8.486], [5.341, 8.984, 8.223], [10.031, 4.957, 6.164], [1.25, 1.591, 12.157], [1.696, 6.51, 6.312], [1.906, 2.01, 10.755], [3.967, 9.392, 11.246], [2.559, 8.218, 13.235], [3.284, 7.019, 8.348], [5.412, 4.876, 8.219], [2.274, 9.741, 17.417], [0.696, 1.947, 9.636], [4.68, 5.523, 11.178], [1.871, 3.975, 6.902], [7.045, 1.949, 11.778], [6.883, 3.196, 5.938], [3.922, 4.219, 10.512], [4.471, 3.32, 14.501], [3.531, 8.483, 6.211], [3.105, 1.1, 10.169], [0.426, 2.668, 5.178], [3.764, 9.229, 12.887], [5.512, 3.273, 8.333], [0.095, 1.511, 8.165], [6.78, 7.017, 12.387], [6.958, 9.807, 12.251], [2.863, 4.823, 9.451], [2.787, 3.336, 11.323], [6.562, 4.777, 5.809], [5.264, 2.207, 15.402], [9.212, 0.766, 12.702], [8.996, 9.77, 9.135], [9.449, 0.382, 8.068], [4.343, 6.039, 6.133], [8.344, 2.953, 5.33], [7.868, 0.555, 11.782], [5.058, 3.174, 9.906], [5.083, 8.487, 13.485], [0.892, 5.282, 7.004], [4.426, 1.811, 6.091], [4.299, 2.592, 7.514], [5.72, 2.302, 5.243], [7.164, 1.913, 23.261], [9.17, 0.513, 18.216], [1.912, 0.769, 23.681], [0.456, 2.769, 19.624], [3.664, 1.919, 23.261], [0.368, 9.678, 14.518], [0.005, 8.14, 19.508], [1.908, 6.023, 23.689], [0.161, 3.172, 21.682], [8.912, 8.462, 23.63], [3.525, 6.293, 17.572], [8.798, 7.0, 19.598], [1.736, 5.469, 18.239], [5.416, 0.769, 23.684], [9.196, 1.889, 19.73], [3.632, 9.313, 18.231], [5.45, 7.285, 16.027], [7.11, 2.94, 19.57], [9.201, 9.653, 19.902], [0.159, 5.698, 21.874], [3.659, 7.173, 23.259], [3.636, 2.96, 19.617], [8.912, 9.83, 22.152], [7.174, 8.323, 16.368], [8.816, 5.383, 18.164], [0.112, 7.016, 14.854], [7.644, 3.252, 15.919], [9.154, 4.518, 16.044], [8.909, 6.021, 23.692], [0.161, 1.916, 23.262], [5.413, 9.834, 22.156], [7.27, 3.946, 17.798], [5.411, 6.025, 23.688], [1.949, 7.21, 19.626], [2.086, 1.716, 19.971], [0.137, 6.861, 17.774], [7.164, 0.448, 21.864], [5.411, 3.211, 23.636], [8.912, 3.207, 23.644], [1.911, 9.836, 22.152], [1.908, 8.464, 23.624], [0.16, 8.424, 21.672], [7.162, 7.17, 23.261], [0.16, 0.451, 21.866], [8.911, 4.58, 22.169], [7.171, 3.17, 21.683], [5.408, 8.465, 23.63], [5.636, 10.092, 16.352], [3.662, 8.425, 21.672], [4.957, 1.741, 18.902], [1.673, 2.574, 16.448], [1.448, 4.699, 16.197], [2.759, 0.65, 16.607], [5.576, 10.448, 18.368], [7.605, 8.559, 14.413], [7.166, 8.42, 21.674], [3.66, 5.697, 21.876], [2.886, 2.891, 14.561], [3.665, 0.451, 21.868], [5.411, 4.585, 22.166], [1.913, 3.21, 23.636], [8.48, 1.627, 16.476], [8.525, 4.405, 20.008], [0.374, 1.746, 17.711], [0.16, 7.172, 23.258], [9.216, 9.29, 16.832], [3.943, 7.851, 19.657], [8.91, 0.764, 23.682], [7.258, 1.022, 18.653], [7.163, 5.697, 21.875], [1.908, 4.583, 22.165], [3.663, 3.173, 21.679], [5.13, 3.407, 13.014], [0.545, 4.476, 13.419], [7.136, 7.805, 19.828], [3.874, 6.445, 15.707], [6.94, 8.888, 18.33], [2.009, 4.454, 20.053], [1.332, 2.891, 13.358], [7.016, 4.63, 11.512], [7.934, 6.691, 16.96], [5.414, 4.017, 20.092], [5.223, 9.512, 20.131], [5.57, 6.854, 19.766], [2.769, 3.487, 17.854], [4.404, 0.504, 15.355], [0.793, 8.15, 13.525], [4.728, 4.74, 15.312], [9.538, 0.483, 14.554], [0.107, 8.149, 16.318], [1.926, 8.574, 16.363], [0.059, 4.353, 18.412], [0.067, 5.154, 15.004]]}, "run_times": ["melt and quench of 2 cells with the learned potential PET-MAD, 64 runs (165 atoms): 2,039 to 6,008 s each on 4 vCPUs (AMD EPYC, Intel Xeon).", "r²SCAN relaxation, 128 runs (165 atoms): 120 to 684 s each on 16 vCPUs (AMD EPYC, Intel Xeon).", "HSE06 single point, 4 runs (165 atoms): 611 to 783 s each on 16 vCPUs (AMD EPYC)."]}